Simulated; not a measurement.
{"formula": "ZnInON", "space_group": "Pmc2_1", "property": "lattice thermal conductivity", "of": {"temperature_K": 600}, "method": {"name": "the phonons' Boltzmann equation with three-phonon, four-phonon and isotope scattering, and wave-like tunnelling between branches, on forces from r²SCAN", "program": "The DFT code, phono3py 4.13 and FourPhonon 1.3, with our own scripts for the force constants", "known_error": "In our test of r²SCAN near 300 K on 44 crystals that are bonded in three dimensions, it lay typically 13% above single crystals' measured values and 50% above polycrystals', and one in ten was off by a factor of 2."}, "notes": ["The conductivity is a mean over directions, for the perfect lattice as it is at 0 K, whether or not that survives to this temperature.", "The force constants were fitted to the forces in 178 randomly displaced supercells, without the long-range forces of Born charges, for which the crystal's gap in r²SCAN is too narrow.", "The strongest bonds set the cubic forces' share, which says little of a loosely held atom.", "The carriers' medians are weighted by the heat that each mode carries, and that of the free path needn't be the product of the other two. These medians follow whichever modes still carry the heat, so more scattering can raise them.", "Branches are counted from the lowest at each wavevector.", "The phonons' mesh has 1,215 wavevectors, and a listed mode's share of the heat is that of all its equivalent wavevectors together. The modes nearest Γ also stand for the longer waves that the mesh misses, so their shares, and those of the lowest frequencies, depend on the mesh. The four-phonon rates are sampled at random, so the lifetime and share of a mode that is scattered mostly that way can be far off.", "Tunnelling between branches is in the conductivity, and is left out of the shares of the heat and of the medians.", "The grains' walls are taken to scatter every phonon. The values by axis within one grain include tunnelling.", "The crystal is taken as perfectly ordered, and any mixing of its elements on one kind of site, as in a solid solution, would usually lower the conductivity, and greatly if their masses differ widely.", "Wavevectors q are in the reciprocal axes of the conventional cell.", "The remaining notes are on the crystal's structure and ground state.", "The gap of an oxide of Zn, Cd, In or tetravalent Sn in r²SCAN is often half the real one."], "values": {"conductivity_W_per_m_K": 12, "conductivity_by_axis_W_per_m_K": {"a": 15, "b": 10, "c": 11}, "isotopically_pure_conductivity_W_per_m_K": 12, "conductivity_in_100_nm_grains_W_per_m_K": 7.2, "conductivity_by_axis_within_one_100_nm_grain_W_per_m_K": {"a": 9.0, "b": 5.9, "c": 6.8}, "frequency_below_which_heat_is_carried_in_100_nm_grains_cm-1": {"50%": 84, "90%": 172}, "percent_of_heat_by_the_lowest_three_branches_in_100_nm_grains": 60, "lattice_thermal_diffusivity_mm2_per_s": 4.2, "isochoric_heat_capacity_MJ_per_m3_K": 2.85, "heat_carriers": {"median_free_path_nm": 51, "median_speed_km_per_s": 2.5, "median_lifetime_ps": 19, "percent_of_heat_capacity_that_carries_half_the_heat": 1.2}, "frequency_below_which_heat_is_carried_cm-1": {"50%": 62, "90%": 140}, "percent_of_heat_by_frequency_cm-1": {"0 to 20": 6, "20 to 40": 22, "40 to 60": 18, "60 to 80": 17, "80 to 100": 12, "100 to 120": 9, "120 to 140": 7, "140 to 160": 3, "160 to 180": 2, "over 180": 5}, "percent_of_heat_by_branch": {"1": 21, "2": 26, "3": 27, "4": 5, "5": 3, "6": 5, "7 to 24": 13}, "modes_that_carry_the_most_heat": [{"branch": 3, "at": "q = (1/15, 0, 0)", "equivalent_wavevectors": 2, "frequency_cm-1": 38, "speed_km_per_s": 5.8, "lifetime_ps": 100, "percent_of_heat": 3.4}, {"branch": 3, "at": "q = (1/15, 1/9, 0)", "equivalent_wavevectors": 4, "frequency_cm-1": 52, "speed_km_per_s": 5.6, "lifetime_ps": 50, "percent_of_heat": 2.6}, {"branch": 3, "at": "q = (0, 1/9, 0)", "equivalent_wavevectors": 2, "frequency_cm-1": 34, "speed_km_per_s": 5.3, "lifetime_ps": 97, "percent_of_heat": 2.6}, {"branch": 3, "at": "q = (1/15, 1/9, 1/9)", "equivalent_wavevectors": 8, "frequency_cm-1": 61, "speed_km_per_s": 5.2, "lifetime_ps": 29, "percent_of_heat": 2.3}, {"branch": 3, "at": "q = (1/15, 0, 1/9)", "equivalent_wavevectors": 4, "frequency_cm-1": 52, "speed_km_per_s": 5.4, "lifetime_ps": 42, "percent_of_heat": 2.1}, {"branch": 3, "at": "q = (0, 0, 1/9)", "equivalent_wavevectors": 2, "frequency_cm-1": 38, "speed_km_per_s": 5.5, "lifetime_ps": 58, "percent_of_heat": 1.8}, {"branch": 3, "at": "q = (0, 1/9, 1/9)", "equivalent_wavevectors": 4, "frequency_cm-1": 48, "speed_km_per_s": 4.9, "lifetime_ps": 42, "percent_of_heat": 1.7}, {"branch": 2, "at": "q = (0, 0, 1/9)", "equivalent_wavevectors": 2, "frequency_cm-1": 18, "speed_km_per_s": 2.6, "lifetime_ps": 230, "percent_of_heat": 1.6}], "heat_capacity_weighted_anharmonic_linewidth_percent_of_frequency": 2.4, "cubic_forces_at_classical_thermal_displacements_percent_of_harmonic": 28, "four_phonon_percent_of_heat_carrying_phonons_scattering": 15, "tunnelling_percent_of_conductivity": 2}, "structure": {"cell": {"a": 3.453, "b": 5.809, "c": 5.452}, "sites": [["Zn", "2a", 0, 0.1772, 0], ["In", "2b", 0.5, 0.332, 0.4863], ["O", "2a", 0, 0.1568, 0.619], ["N", "2b", 0.5, 0.3168, 0.0973]], "relaxed_in": "r²SCAN", "starting_structure": "a calculated one from the Open Quantum Materials Database"}, "ground_state": {"method": "r²SCAN", "program": "dft", "energy_above_hull_meV_per_atom": 51, "magnetic_order": "none"}, "notes_on_the_results": {"notes": ["The conductivity would be 19% higher without four-phonon scattering, and 1% lower in the relaxation-time approximation.", "Our own correction for the longest sound waves, which phono3py's mesh samples poorly, gives 12% of the conductivity.", "By the fitted force constants, the lowest optical mode at Γ is 79 cm⁻¹, moving the atoms mostly along a, with 90% of its kinetic energy on In; and the lowest mode of the waves that double the cell, at q = (0, 1/2, 0), is 54 cm⁻¹, moving the atoms mostly along c, with 69% of its kinetic energy on In and 20% on Zn. A mode can be low because its atoms are heavy, so these shares needn't show which atom is held most loosely.", "A separate calculation of its harmonic spectrum, by frozen waves, found no imaginary mode at its own wavevectors."]}, "run_times": {"this_property": ["Drawing of randomly displaced supercells: 1 s on 4 vCPUs (AMD EPYC).", "r²SCAN single point, 182 runs: from 7 s (40 atoms, 3×3×3 k-mesh) to 27 s (40 atoms, 80 k-points) on 16 vCPUs (AMD EPYC), summing to 40 min.", "phono3py and FourPhonon, phonon Boltzmann transport with three-phonon scattering and randomly sampled four-phonon processes, after a fit of force constants to given forces (8 atoms, 1,215 three-phonon q-points): 3.0 min on 16 vCPUs (AMD EPYC).", "Together these used 12 vCPU-hours."]}}